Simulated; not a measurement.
{"formula": "TiSi", "space_group": "Pnma", "property": "relaxed structure and formation energy", "method": {"name": "r²SCAN", "program": "dft", "known_error": "On alloys and other crystals with few anions or none in our tests, it missed measured formation enthalpies by 0.05 eV per atom and volumes by 1.5% on average."}, "notes": ["A learned potential took the relaxation's first steps, and DFT finished it. No distortion of lower symmetry was looked for, except any that an order of spins or orbitals brings, so the crystal may be unstable against one.", "The hull is built from a list of measured and predicted phases of these elements, in the same method. Most of those were relaxed by a learned potential and then loosely by DFT, which in a few left the potential's cell as it was.", "In our tests the cohesive energies of 22 transition metals missed by 0.4 eV per atom on average, and a compound carries its elements' errors in proportion.", "The states at the Fermi level are averaged over about 0.1 eV.", "The formation energy is relative to ω-Ti (lower in r²SCAN than its usual form) and diamond Si.", "The TiSi₂ in the mixture lies 23 meV per atom below its usual form, which is in space group Fddd (COD 1532210)."], "values": {"formation_energy_eV_per_atom": -0.796, "energy_above_hull_meV_per_atom": 0, "cohesive_energy_eV_per_atom": 5.47, "band_gap_eV": 0.0, "states_at_fermi_level_per_eV_per_atom": 0.24, "unenhanced_sommerfeld_coefficient_mJ_per_K2_per_mol_of_atoms": 0.58, "density_g_per_cm3": 4.28, "volume_Å3_per_atom": 14.74, "magnetic_order": "none", "dimensions_of_bonding": 3, "is_polar": false, "nearest_neighbours_Å": {"Si–Si": 2.39, "Ti–Si": 2.56}, "neighbours": {"Ti": "7 Si at 2.56 to 2.76 Å and 8 Ti (2 at 3.19, 4 at 3.23 and 2 at 3.48 Å)", "Si": "2 Si at 2.39 Å and 7 Ti at 2.56 to 2.76 Å"}, "lowest_mixture_of_other_formulas": [{"formula": "Ti5Si4", "space_group": "P4_12_12", "share_of_atoms": 0.75, "formation_energy_eV_per_atom": -0.819, "structure_is_from": "the Materials Project"}, {"formula": "TiSi2", "space_group": "Cmcm", "share_of_atoms": 0.25, "formation_energy_eV_per_atom": -0.547, "structure_is_from": "the Materials Project"}], "energy_above_that_mixture_meV_per_atom": -45}, "measured": ["The measured resistivity is about 60 μΩ cm, at 300 K (quoted by Hsu et al., Nanoscale Research Letters, 2012).", "Measured: band gap 0 eV (metallic, no gap).", "Measured: density 4.21 g/cm³ (X-ray).", "Measured: density 4.32 g/cm³ (orthorhombic, theoretical density).", "Measured: formation enthalpy -159 kJ/mol.", "Measured: formation enthalpy -39.2 kcal/mol, or -0.85 eV/atom (298 K).", "Measured: formation enthalpy -39.2 kcal/mol (orthorhombic)."], "structure": {"cell": {"a": 6.513, "b": 3.628, "c": 4.99}, "sites": [["Ti", "4c", 0.1759, 0.25, 0.1282], ["Si", "4c", 0.044, 0.25, 0.6449]], "relaxed_in": "r²SCAN", "before_relaxation": {"source": "a calculated one from the Materials Project", "space_group": "Pnma", "cell": {"a": 6.512, "b": 3.632, "c": 4.993}, "sites": [["Ti", "4c", 0.1757, 0.25, 0.1282], ["Si", "4c", 0.0439, 0.25, 0.6446]]}}, "notes_on_the_results": {"notes": ["Learned potentials relaxed some other structures of this formula and put them higher, and DFT didn't calculate them. The nearest is in space group Cmmm, and is estimated to lie about 265 meV per atom higher.", "The relaxed crystal is itself among the listed phases, one from the Materials Project, and the Materials Project or the COD lists a sample in its space group.", "No lower state came from starting with parallel spins.", "It has no gap, as the valence and conduction bands overlap, by at least 0.43 eV."]}, "run_times": {"relaxation_and_ground_state": ["r²SCAN single point, 5 runs (8 atoms): from 4 s (280 k-points, light settings) to 23 s (280 k-points, spin-polarised, light settings) on 4 vCPUs, summing to 67 s.", "r²SCAN relaxation (8 atoms, 320 k-points, 7 steps): 13 s on 16 vCPUs (Intel Xeon).", "r²SCAN single point with band energies, 2 runs (8 atoms, 360 k-points): 8 s (bands at 320 k-points) and 14 s (bands at 970 k-points) on 16 vCPUs (Intel Xeon).", "r²SCAN single point with band energies, 2 runs (8 atoms, 360 k-points): 8 s (bands at 40 k-points) and 10 s (bands at 52 k-points) on 4 vCPUs (Intel Xeon).", "Together these used 15 vCPU-minutes."]}}